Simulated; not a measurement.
{"formula": "LaNiTeO6", "space_group": "C2", "property": "Bader charges", "method": {"name": "r²SCAN+U (U = 2.4 eV on Ni), with Bader's analysis of the density", "program": "our DFT code", "known_error": "In our tests on over 100 crystals, our DFT code's and VASP's mean charges of an element differed by 0.01 e in the median, and by about 0.3 e at most, in perchlorates, where our DFT code's match a calculation with all the electrons."}, "notes": ["Sites are numbered by element in the order of the structure's list, and are given only where an element's atoms differ by 0.05 e or more.", "A Bader charge is not an oxidation state: in a salt it's usually smaller, and in an alloy it also counts how the atoms share the space.", "Our own script averages the atoms' charges, and gives any maximum of the density on a bond between two like atoms of a non-metal or metalloid to those atoms.", "The values leave out spin–orbit coupling.", "The remaining notes are on the crystal's structure and ground state.", "In our tests on oxides, the gap in r²SCAN with a U missed measured ones by 0.5 eV on average, and was about as often too wide as too narrow.", "r²SCAN+U can choose the wrong magnetic order, or give one to a crystal that really has none."], "caution": "The crystal's structure or ground state is in some doubt; see the notes after the results.", "values": {"mean_charges_e": {"La": 2.32, "Ni": 1.49, "Te": 3.43, "O": -1.21}, "charges_of_unlike_sites_e": {"O1": -1.17, "O2": -1.25, "O3": -1.2}, "mean_basin_volumes_Å3": {"La": 19.2, "Ni": 7.6, "Te": 8.5, "O": 13.9}}, "structure": {"cell": {"a": 5.211, "b": 8.67, "c": 5.25, "beta": 91.53}, "sites": [["La", "2a", 0, 0, 0], ["Ni", "2b", 0, 0.6725, 0.5], ["Te", "2b", 0, 0.336, 0.5], ["O", "4c", 0.1257, 0.509, 0.7034], ["O", "4c", 0.1738, 0.1968, 0.7231], ["O", "4c", 0.1887, 0.8226, 0.6947]], "relaxed_in": "r²SCAN+U (U = 2.4 eV on Ni)", "starting_structure": "a calculated one from the Alexandria database"}, "ground_state": {"method": "r²SCAN+U", "program": "our DFT code", "energy_above_hull_meV_per_atom": 0, "magnetic_order": "ferromagnetic", "kind_of_order_is_decided_in_this_method": false}, "notes_on_the_results": {"notes": ["The remaining notes are on the crystal's structure and ground state.", "The magnetic order is undecided, since the lowest states are too close to rank with confidence.", "The gap depends on the order: in r²SCAN+U and on the same k-points, another state, with opposed spins and no net moment, has a gap that is 0.11 eV wider."]}, "run_times": {"this_property": ["Our DFT code, r²SCAN+U single point with Bader charges (9 atoms, 384 k-points, spin-polarised): 45 s on 16 vCPUs (AMD EPYC)."]}}